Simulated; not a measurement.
{"formula": "Ca2Nb2O7", "space_group": "Fd-3m", "property": "infrared spectrum", "method": {"name": "r²SCAN, from the harmonic vibrations at Γ and the Born charges", "program": "dft", "known_error": "In our tests of r²SCAN on 200 measured infrared and Raman lines of 41 crystals, half of the frequencies were within 1.6% and nine in ten within 7%, soft ones worst, but no intensity was compared with a measurement."}, "notes": ["By symmetry, the optical modes are A1g + Eg + 4T2g, seen in Raman spectra alone; 7T1u, seen in infrared spectra alone; and 3A2u + 3Eu + 2T1g + 4T2u, seen in neither.", "The remaining notes are on the crystal's structure and ground state.", "A real form can lie above another if it is made at high pressure or temperature. DFT can also misrank two forms, as r²SCAN puts rutile above anatase, and hcp Co above bcc.", "The gap in r²SCAN is typically 20 to 30% too narrow, by our tests."], "caution": "Some of these results are doubtful; see the notes after them.", "values": {"infrared_active_lines": 7, "strongest_line_cm-1": null, "as_calculated_for_the_unstable_structure": {"strongest_line_cm-1": null, "its_intensity_km_per_mol": null, "total_intensity_km_per_mol": 22422, "highest_polar_longitudinal_frequency_cm-1": 780, "lines": [{"frequency_cm-1": -76, "symmetry": "T1u", "relative_intensity": 100, "raman_active": false, "kinetic_energy": "Nb 58%, O 37%", "motion": "stretches Nb–O"}, {"frequency_cm-1": -65, "symmetry": "T2u", "relative_intensity": null, "raman_active": false, "kinetic_energy": "Nb 97%"}, {"frequency_cm-1": 123, "symmetry": "T1u", "relative_intensity": 26, "raman_active": false, "kinetic_energy": "Ca 68%, O 27%"}, {"frequency_cm-1": 350, "symmetry": "T1u", "relative_intensity": 45, "raman_active": false, "kinetic_energy": "O 56%, Ca 24%, Nb 20%"}, {"frequency_cm-1": 376, "symmetry": "T1u", "relative_intensity": 34, "raman_active": false, "kinetic_energy": "O 64%, Nb 31%", "motion": "stretches Nb–O"}, {"frequency_cm-1": 531, "symmetry": "T1u", "relative_intensity": 18, "raman_active": false, "kinetic_energy": "O 77%, Nb 21%", "motion": "stretches Nb–O"}, {"frequency_cm-1": 878, "symmetry": "T2g", "relative_intensity": null, "raman_active": true, "kinetic_energy": "O 100%", "motion": "stretches Nb–O"}], "all_absorbing_lines_cm-1": [-76, 123, 197, 253, 350, 376, 531], "their_relative_intensities": [100, 26, 1, 0, 45, 34, 18]}}, "structure": {"origin_choice": 2, "cell": {"a": 10.435}, "sites": [["Ca", "16c", 0, 0, 0], ["Nb", "16d", 0.5, 0.5, 0.5], ["O", "8a", 0.125, 0.125, 0.125], ["O", "48f", 0.4325, 0.125, 0.125]], "relaxed_in": "r²SCAN", "starting_structure": "a calculated one from the Materials Project"}, "ground_state": {"method": "r²SCAN", "program": "dft", "energy_above_hull_meV_per_atom": 39, "magnetic_order": "none"}, "notes_on_the_results": {"notes": ["The mode at 76i cm⁻¹ would give the strongest line if its frequency were real. No line or strength counts as a value, since the structure is unstable.", "The Born charges, as means over directions and each element's atoms, are 2.45 for Ca, 8.28 for Nb and −3.07 for O.", "An imaginary frequency means that in r²SCAN the crystal would distort along that vibration. Moving the atoms along the vibration at 76i cm⁻¹ would lower the space group to I4_1md, R3m or Ima2, or further, depending on how its components are combined.", "The lines are at their harmonic, transverse frequencies, and a negative one is imaginary. Stability away from Γ wasn't calculated. Only some are described one by one, mostly the strongest. Intensities are areas, averaged over directions and for a mole of the formula as it's written. A relative one has the largest as 100, and is null where symmetry forbids the line. Only the main shares of the kinetic energy are given. A line with no motion named may still stretch bonds.", "The remaining notes are on the crystal's structure and ground state.", "The crystal lies 39 meV per atom above another structure of this formula, in space group Pna2_1."]}, "run_times": {"this_property": ["r²SCAN DFPT Γ-point phonons, permittivity and Born charges with their ground state (22 atoms, 4×4×4 k-mesh, 4×4×4 k-mesh for the field's response in a reduced basis): 6.3 min on 16 vCPUs (Intel Xeon)."]}}